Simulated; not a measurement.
{"formula": "Bi3CuO6", "space_group": "P2/m", "property": "lattice thermal conductivity", "of": {"temperature_K": 300}, "method": {"name": "harmonic phonons by finite displacements in r²SCAN", "program": "Our DFT code for the forces and phonopy 4.13 for the interpolation, with our own scripts for the force constants and sums", "known_error": "In our tests of r²SCAN, 11 of 136 crystals with a measured structure had an imaginary mode, and in 7 crystals whose lowest mode was at 20i to 73i cm⁻¹, VASP's lay within 9 cm⁻¹ of it."}, "notes": ["Wavevectors q are in the reciprocal axes of the conventional cell.", "The vibrations are calculated without spin–orbit coupling, which can shift them with such heavy atoms.", "The remaining notes are on the crystal's structure and ground state.", "r²SCAN binds monovalent Cu in oxides too weakly against divalent Cu and the metal, by about 0.1 eV for each Cu atom in our test against measurement. So it makes Cu₂O unstable against CuO and Cu, though the real one is stable.", "r²SCAN puts Cu's and Ag's filled d levels too high, so such a compound's gap is typically 0.8 to 1.5 eV too narrow, and can close."], "caution": "Some of these results are doubtful; see the notes after them.", "structure": {"cell": {"a": 3.979, "b": 5.561, "c": 6.758, "beta": 102.42}, "sites": [["Bi", "1a", 0, 0, 0], ["Bi", "2n", 0.3716, 0.5, 0.7267], ["Cu", "1c", 0, 0, 0.5], ["O", "2j", 0.5, 0.2643, 0], ["O", "4o", 0.0799, 0.233, 0.3221]], "relaxed_in": "r²SCAN", "starting_structure": "a calculated one, made by putting other elements into a structure from the Materials Project or the Crystallography Open Database and relaxing it with the learned potential PET-OMat"}, "values": {"conductivity_W_per_m_K": null}, "ground_state": {"method": "r²SCAN", "program": "our DFT code", "energy_above_hull_meV_per_atom": 56, "magnetic_order": "none"}, "notes_on_the_results": {"notes": ["No conductivity was calculated, since the Boltzmann equation needs every phonon to be real.", "There are imaginary modes at 4 of the 8 wavevectors that were calculated. The lowest calculated mode is 112i cm⁻¹ at q = (1/2, 0, 0). It has 68% of its kinetic energy on O and 26% on Bi. O moves furthest. So the crystal would distort at 0 K, unless zero-point motion prevents it. Heat can make such a structure stable, which harmonic phonons can't show.", "The remaining notes are on the crystal's structure and ground state.", "The crystal's relaxation began in space group P-1 with 10 atoms in the primitive cell, and ended within 0.03 Å of the higher symmetry of space group P2/m."]}, "run_times": {"this_property": ["Our DFT code, r²SCAN single point (10 atoms, 384 k-points): 19 s on 4 vCPUs (AMD EPYC).", "Our DFT code, r²SCAN single point, 86 runs: from 14 s (10 atoms, 384 k-points) to 57 s (20 atoms, 192 k-points) on 16 vCPUs (AMD EPYC), summing to 45 min.", "Our DFT code, r²SCAN DFPT permittivity and Born charges with their ground state (10 atoms, 300 k-points, 1,200-point k-mesh for the field's response in a reduced basis, 1,920-point k-mesh for the sum of the electric susceptibility): 7.6 min on 16 vCPUs (AMD EPYC).", "phonopy, phonon spectrum and thermal properties from given force constants (10 atoms): 4 s on 4 vCPUs (Intel Xeon).", "phonopy, phonon density of states from given force constants (10 atoms): 2 s on 4 vCPUs (Intel Xeon).", "Together these used 14 vCPU-hours."]}}